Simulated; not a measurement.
{"series": "The Nb–Pd system: Hall coefficients", "what_changes": "the structure, and the share of Pd where the formulas differ", "about": "These values are gathered from the members' own records, and the series may have further members that aren't given here. A pair of members is compared in the methods that have both. The methods disagree on it if two put it in opposite orders, each by more than any stated margin, and it's otherwise too close to tell if one is within that margin. Signs are counted likewise. A percentage is null where the mean size is within the margin. Agreement between methods doesn't show that they're right.", "quantities": [{"quantity": "the mean weak-field Hall coefficient at 295 K, for equal mean free paths, in 1e-10 m³/C", "methods_and_checks": ["Plane-wave PAW DFT, on perfect crystals at zero pressure, some of which may really be disordered, or stable only at another pressure or temperature. The main method is r²SCAN. Every method takes the main one's 0 K lattice. The transport is semiclassical, and the scattering isn't calculated: all states are assumed to have equal paths. The mean is a third of the Hall tensor's trace, and is negative for electrons. Our Hall coefficients missed their lab check, which was fixed beforehand for equal paths. In 15 nonmagnetic compounds at room temperature, two of them silicides and none an aluminide, the main method's differed from the measured ones by a median 59%, with one sign wrong, and 5 of 14 elements' signs were wrong too. For equal times the compounds' differed by 57%, with no sign wrong. With the phonons' own scattering they differed by 39%, with no sign wrong, in the 14 that gave a value. Most of the measurements are of films or were read off figures, and three doubtful ones were left out. Other studies of three of our worst misses, which we looked for only afterwards, differ from those used by up to tenfold and lie nearer to ours, so these figures may overstate our errors up to twofold."], "members": [{"member": "NbPd2 (Immm)", "note": "The mean Hall coefficient's sign depends on the scattering: r²SCAN's for equal paths is the opposite of that for the phonons' own scattering in r²SCAN, PBEsol and RPBE, and so may be wrong. In r²SCAN its bands' parts of the mean Hall coefficient for equal paths nearly cancel, so unequal scattering could change even its sign. In r²SCAN its ρλ differs 2.5-fold between directions, so a polycrystal's Hall coefficient can lie far from this mean.", "r²SCAN": -0.214, "PBEsol": -0.067, "LAK": -0.371, "HSE06": -0.374, "r²SCAN with spin–orbit coupling": -0.206}, {"member": "NbPd3 (I4/mmm)", "note": "In r²SCAN its bands' parts of the mean Hall coefficient for equal paths nearly cancel, so unequal scattering could change even its sign.", "r²SCAN": 0.396, "PBEsol": 0.3, "LAK": 0.546, "HSE06": 1.75, "r²SCAN with spin–orbit coupling": 0.413}, {"member": "NbPd3 (Pmmn)", "note": "In HSE06 the program warned of a possible lower state, with a gap or unpaired spins, though true metals can get that warning too. None was searched for. For a field along at least one axis, the Hall coefficient's sign depends on the scattering. In r²SCAN its bands' parts of the mean Hall coefficient for equal paths nearly cancel, so unequal scattering could change even its sign. In r²SCAN its ρλ differs 6-fold between directions, so a polycrystal's Hall coefficient can lie far from this mean.", "r²SCAN": 1.5, "PBEsol": 1.11, "LAK": 1.67, "HSE06": 1.71, "r²SCAN with spin–orbit coupling": 1.69}], "agreement": {"margin": 0.05, "all methods": {"on_each_member's_sign": {"agree": 3, "disagree": 0}, "on_each_pair's_order": {"agree": 2, "disagree": 0, "too_close_to_tell": 1}}, "PBEsol against r²SCAN": {"on_each_member's_sign": {"agree": 3, "disagree": 0}, "on_each_pair's_order": {"agree": 3, "disagree": 0}, "mean_difference": -0.113, "mean_absolute_difference_as_percent_of_the_mean_size": 30.0, "mean_absolute_difference_in_changes_between_members_as_percent_of_their_mean_size": 31.3}, "LAK against r²SCAN": {"on_each_member's_sign": {"agree": 3, "disagree": 0}, "on_each_pair's_order": {"agree": 3, "disagree": 0}, "mean_difference": 0.0543, "mean_absolute_difference_as_percent_of_the_mean_size": 22.6, "mean_absolute_difference_in_changes_between_members_as_percent_of_their_mean_size": 19.1}, "HSE06 against r²SCAN": {"on_each_member's_sign": {"agree": 3, "disagree": 0}, "on_each_pair's_order": {"agree": 2, "disagree": 0, "too_close_to_tell": 1}, "mean_difference": 0.468, "mean_absolute_difference_as_percent_of_the_mean_size": 81.7, "mean_absolute_difference_in_changes_between_members_as_percent_of_their_mean_size": 88.3}, "r²SCAN with spin–orbit coupling against r²SCAN": {"on_each_member's_sign": {"agree": 3, "disagree": 0}, "on_each_pair's_order": {"agree": 3, "disagree": 0}, "mean_difference": 0.0717, "mean_absolute_difference_as_percent_of_the_mean_size": 10.2, "mean_absolute_difference_in_changes_between_members_as_percent_of_their_mean_size": 10.6}}}, {"quantity": "the mean weak-field Hall coefficient at 295 K, for equal relaxation times, in 1e-10 m³/C", "methods_and_checks": ["Plane-wave PAW DFT, on perfect crystals at zero pressure, some of which may really be disordered, or stable only at another pressure or temperature. The main method is r²SCAN. Every method takes the main one's 0 K lattice. The transport is semiclassical, and the scattering isn't calculated: all states are assumed to have equal times. The mean is a third of the Hall tensor's trace, and is negative for electrons. Our Hall coefficients missed their lab check, which was fixed beforehand for equal paths. In 15 nonmagnetic compounds at room temperature, two of them silicides and none an aluminide, the main method's differed from the measured ones by a median 59%, with one sign wrong, and 5 of 14 elements' signs were wrong too. For equal times the compounds' differed by 57%, with no sign wrong. With the phonons' own scattering they differed by 39%, with no sign wrong, in the 14 that gave a value. Most of the measurements are of films or were read off figures, and three doubtful ones were left out. Other studies of three of our worst misses, which we looked for only afterwards, differ from those used by up to tenfold and lie nearer to ours, so these figures may overstate our errors up to twofold."], "members": [{"member": "NbPd2 (Immm)", "note": "The mean Hall coefficient's sign depends on the scattering: r²SCAN's for equal paths is the opposite of that for the phonons' own scattering in r²SCAN, PBEsol and RPBE, and so may be wrong. In r²SCAN its bands' parts of the mean Hall coefficient for equal paths nearly cancel, so unequal scattering could change even its sign. In r²SCAN its ρλ differs 2.5-fold between directions, so a polycrystal's Hall coefficient can lie far from this mean.", "r²SCAN": -0.298, "PBEsol": -0.167, "LAK": -0.446, "HSE06": -0.377, "r²SCAN with spin–orbit coupling": -0.268}, {"member": "NbPd3 (I4/mmm)", "note": "In r²SCAN its bands' parts of the mean Hall coefficient for equal paths nearly cancel, so unequal scattering could change even its sign.", "r²SCAN": 3.21, "PBEsol": 2.95, "LAK": 3.43, "HSE06": 3.41, "r²SCAN with spin–orbit coupling": 3.19}, {"member": "NbPd3 (Pmmn)", "note": "In HSE06 the program warned of a possible lower state, with a gap or unpaired spins, though true metals can get that warning too. None was searched for. For a field along at least one axis, the Hall coefficient's sign depends on the scattering. In r²SCAN its bands' parts of the mean Hall coefficient for equal paths nearly cancel, so unequal scattering could change even its sign. In r²SCAN its ρλ differs 6-fold between directions, so a polycrystal's Hall coefficient can lie far from this mean.", "r²SCAN": 6.05, "PBEsol": 5.26, "LAK": 6.83, "HSE06": 5.52, "r²SCAN with spin–orbit coupling": 6.33}], "agreement": {"margin": 0.05, "all methods": {"on_each_member's_sign": {"agree": 3, "disagree": 0}, "on_each_pair's_order": {"agree": 3, "disagree": 0}}, "PBEsol against r²SCAN": {"on_each_member's_sign": {"agree": 3, "disagree": 0}, "on_each_pair's_order": {"agree": 3, "disagree": 0}, "mean_difference": -0.306, "mean_absolute_difference_as_percent_of_the_mean_size": 12.4, "mean_absolute_difference_in_changes_between_members_as_percent_of_their_mean_size": 14.5}, "LAK against r²SCAN": {"on_each_member's_sign": {"agree": 3, "disagree": 0}, "on_each_pair's_order": {"agree": 3, "disagree": 0}, "mean_difference": 0.284, "mean_absolute_difference_as_percent_of_the_mean_size": 12.0, "mean_absolute_difference_in_changes_between_members_as_percent_of_their_mean_size": 14.6}, "HSE06 against r²SCAN": {"on_each_member's_sign": {"agree": 3, "disagree": 0}, "on_each_pair's_order": {"agree": 3, "disagree": 0}, "mean_difference": -0.136, "mean_absolute_difference_as_percent_of_the_mean_size": 8.5, "mean_absolute_difference_in_changes_between_members_as_percent_of_their_mean_size": 11.5}, "r²SCAN with spin–orbit coupling against r²SCAN": {"on_each_member's_sign": {"agree": 3, "disagree": 0}, "on_each_pair's_order": {"agree": 3, "disagree": 0}, "mean_difference": 0.0967, "mean_absolute_difference_as_percent_of_the_mean_size": 3.5, "mean_absolute_difference_in_changes_between_members_as_percent_of_their_mean_size": 4.7}}}, {"quantity": "the mean weak-field Hall coefficient at 295 K, for the phonons' own scattering, in 1e-10 m³/C", "methods_and_checks": ["Plane-wave PAW DFT, on perfect crystals at zero pressure, some of which may really be disordered, or stable only at another pressure or temperature. The main method is r²SCAN. The linearised Boltzmann equation was solved at 295 K, at each functional's own 0 K lattice and without spin–orbit coupling, with harmonic phonons and their couplings from density-functional perturbation theory. It leaves out thermal expansion, anharmonicity, defects and all other scattering. The mean is a third of the Hall tensor's trace, and is negative for electrons. Our Hall coefficients missed their lab check, which was fixed beforehand for equal paths. In 15 nonmagnetic compounds at room temperature, two of them silicides and none an aluminide, the main method's differed from the measured ones by a median 59%, with one sign wrong, and 5 of 14 elements' signs were wrong too. For equal times the compounds' differed by 57%, with no sign wrong. With the phonons' own scattering they differed by 39%, with no sign wrong, in the 14 that gave a value. Most of the measurements are of films or were read off figures, and three doubtful ones were left out. Other studies of three of our worst misses, which we looked for only afterwards, differ from those used by up to tenfold and lie nearer to ours, so these figures may overstate our errors up to twofold."], "members": [{"member": "NbPd2 (Immm)", "note": "In r²SCAN its ρλ differs 2.5-fold between directions, so a polycrystal's Hall coefficient can lie far from this mean.", "r²SCAN": 0.468, "PBEsol": 0.582, "RPBE": 0.508}, {"member": "NbPd3 (I4/mmm)", "r²SCAN": 4.5, "PBEsol": 3.75, "RPBE": 4.43}], "agreement": {"margin": 0.05, "all methods": {"on_each_member's_sign": {"agree": 2, "disagree": 0}, "on_each_pair's_order": {"agree": 1, "disagree": 0}}, "PBEsol against r²SCAN": {"on_each_member's_sign": {"agree": 2, "disagree": 0}, "on_each_pair's_order": {"agree": 1, "disagree": 0}, "mean_difference": -0.318, "mean_absolute_difference_as_percent_of_the_mean_size": 17.4, "mean_absolute_difference_in_changes_between_members_as_percent_of_their_mean_size": 21.4}, "RPBE against r²SCAN": {"on_each_member's_sign": {"agree": 2, "disagree": 0}, "on_each_pair's_order": {"agree": 1, "disagree": 0}, "mean_difference": -0.015, "mean_absolute_difference_as_percent_of_the_mean_size": 2.2, "mean_absolute_difference_in_changes_between_members_as_percent_of_their_mean_size": 2.7}}}, {"quantity": "the transverse magnetoresistance at 295 K, in 10 T and for a path of 10 nm, in %", "methods_and_checks": ["Plane-wave PAW DFT, on perfect crystals at zero pressure, some of which may really be disordered, or stable only at another pressure or temperature. The main method is r²SCAN. Every method takes the main one's 0 K lattice. The transport is semiclassical, and the scattering isn't calculated: all states are assumed to have equal paths. It's a mean over three axes at right angles, and has no lab check."], "members": [{"member": "NbPd2 (Immm)", "r²SCAN": 0.44, "PBEsol": 0.43, "LAK": 0.44, "HSE06": 0.46, "r²SCAN with spin–orbit coupling": 0.41}, {"member": "NbPd3 (I4/mmm)", "r²SCAN": 0.4, "PBEsol": 0.4, "LAK": 0.39, "HSE06": 0.31, "r²SCAN with spin–orbit coupling": 0.39}, {"member": "NbPd3 (Pmmn)", "note": "In HSE06 the program warned of a possible lower state, with a gap or unpaired spins, though true metals can get that warning too. None was searched for.", "r²SCAN": 1.6, "PBEsol": 1.7, "LAK": 1.6, "HSE06": 1.5, "r²SCAN with spin–orbit coupling": 2.4}], "agreement": {"margin": 0.01, "all methods": {"on_each_member's_sign": {"agree": 3, "disagree": 0}, "on_each_pair's_order": {"agree": 3, "disagree": 0}}, "PBEsol against r²SCAN": {"on_each_member's_sign": {"agree": 3, "disagree": 0}, "on_each_pair's_order": {"agree": 3, "disagree": 0}, "mean_difference": 0.03, "mean_absolute_difference_as_percent_of_the_mean_size": 4.5, "mean_absolute_difference_in_changes_between_members_as_percent_of_their_mean_size": 9.2}, "LAK against r²SCAN": {"on_each_member's_sign": {"agree": 3, "disagree": 0}, "on_each_pair's_order": {"agree": 3, "disagree": 0}, "mean_difference": -0.00333, "mean_absolute_difference_as_percent_of_the_mean_size": 0.4, "mean_absolute_difference_in_changes_between_members_as_percent_of_their_mean_size": 0.8}, "HSE06 against r²SCAN": {"on_each_member's_sign": {"agree": 3, "disagree": 0}, "on_each_pair's_order": {"agree": 3, "disagree": 0}, "mean_difference": -0.0567, "mean_absolute_difference_as_percent_of_the_mean_size": 8.6, "mean_absolute_difference_in_changes_between_members_as_percent_of_their_mean_size": 10.0}, "r²SCAN with spin–orbit coupling against r²SCAN": {"on_each_member's_sign": {"agree": 3, "disagree": 0}, "on_each_pair's_order": {"agree": 3, "disagree": 0}, "mean_difference": 0.253, "mean_absolute_difference_as_percent_of_the_mean_size": 34.4, "mean_absolute_difference_in_changes_between_members_as_percent_of_their_mean_size": 69.2}}}]}